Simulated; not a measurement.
{"formula": "Sr3TiO5", "space_group": "I4/mcm", "property": "point defect", "of": {"defect": "O vacancy", "site_is_one_of": [["O", "4c", 0, 0, 0], ["O", "16l", 0.1453, 0.6453, 0.3474]]}, "method": {"name": "r²SCAN supercell at one k-point, searched from several starting structures in PBEsol, corrected for its size, and set against HSE06's band edges", "program": "VASP 6.6.1, with our DFT code for the band edges and the permittivity, and pydefect 0.10.1 for the correction", "known_error": "Seven anion vacancies' levels were 0.6 eV from measured ones on average; formation energies were 0.5 eV off for Schottky and Frenkel pairs, nearly all in halides, and a like calculation of neutral oxygen vacancies was 0.8 eV off."}, "notes": ["The remaining notes are on the crystal's structure and ground state.", "In a wide-gap oxide of Ti, V, Nb, Ta, Mo or W, the gap in r²SCAN is typically 0 to 15% below the measured edge of absorption, by our tests."], "caution": "Some of these results are doubtful; see the notes after them.", "structure": {"cell": {"a": 6.897, "c": 11.448}, "sites": [["Sr", "4a", 0, 0, 0.25], ["Sr", "8h", 0.1791, 0.6791, 0], ["Ti", "4b", 0, 0.5, 0.25], ["O", "4c", 0, 0, 0], ["O", "16l", 0.1453, 0.6453, 0.3474]], "relaxed_in": "r²SCAN", "starting_structure": "a calculated one from the Alexandria database"}, "values": {"stable_charges": null, "transition_levels": null, "formation_energy_with_fermi_level_at_valence_band_top_eV": null, "formation_energy_with_fermi_level_in_mid_gap_eV": null}, "ground_state": {"method": "r²SCAN", "program": "our DFT code", "energy_above_hull_meV_per_atom": 64, "magnetic_order": "none"}, "notes_on_the_results": {"notes": ["By its imaginary polar vibration the perfect crystal would distort at 0 K, and these numbers are for the undistorted form.", "Charges from +2 to 0 were calculated, in a supercell of 72 atoms whose images lie 9.8 Å apart. There, at one mean-value k-point, away from Γ, VASP relaxed seven defect structures with PBEsol, and then, with r²SCAN, the best at each charge that the defect held. A relaxation stops, often at its first step in the second functional, once it is predicted to gain under 4 meV more in the first or 8 meV in the second, and that gain is counted. One that runs out of steps may have up to 50 meV left. The size correction (after Kumagai and Oba) uses a static permittivity taken as 20 to over 200 by axis. In our DFT code's perturbation theory with r²SCAN a polar vibration is imaginary, at 80i cm⁻¹, so the crystal has no static permittivity of its own, and that vibration is taken as real and very soft.", "The band edges are HSE06's, by our DFT code, 4.6 eV apart. Aligned by the mean electrostatic potential, HSE06's valence-band top lies 0.74 eV below r²SCAN's, and its conduction-band bottom 0.41 eV above r²SCAN's, whose gap is 3.44 eV with the supercell's settings. Unless it is said below, a deep level stays put while those edges move, so its depth changes by that edge's shift.", "The defect's levels aren't settled, since at a charge of +1 and 0 the whole cell rearranged. Started from the same rearrangement, the perfect supercell falls by 1.34 eV in PBEsol, so at the search's rough settings the crystal itself isn't stable.", "The study goes on without counting those runs of the defect, so none of the numbers below is settled. Started from the distortion around one of the defect's states, the perfect supercell falls by 1.34 eV in PBEsol, and each state's energy may hold a gain of that kind. As the Fermi level rises through the gap, the defect's charge goes from +2 to +1, then 0. (+2/+1) lies 3.47 eV above the valence-band top and 1.12 eV below the conduction-band bottom. (+1/0) lies 4.10 eV above the valence-band top and 0.50 eV below the conduction-band bottom.", "At a charge of +2, its 6 nearest Sr (at first 2.53 to 2.86 Å away) move about 0.2 Å outwards. At a charge of +1, with one unpaired electron, its 6 nearest Sr (at first 2.53 to 2.86 Å away) move about 0.1 Å outwards. At a charge of 0, its 6 nearest Sr (at first 2.53 to 2.86 Å away) move about 0.1 Å outwards.", "Formation energy, not settled: −2.37 eV with the Fermi level in mid-gap (−6.97 eV at the valence-band top and 0.60 eV at the conduction-band bottom), under the conditions of growth that favour the defect most, with a chemical potential, counted from the element at 0 K, of −5.69 eV for O, in equilibrium with solid SrO from the Materials Project, solid Sr₂TiO₄ from the Materials Project and solid Ti₃O from the Materials Project. Under the conditions that favour it least, it costs 4.59 eV more. Where the energy is below zero, the defect would form until it had moved the Fermi level. These energies put the crystal 64 meV per atom above its competing phases of other formulas, so it is taken as level with them, which narrows the chemical potentials' range or fixes them.", "At a charge of +1 the defect can capture a hole from the valence-band top, which frees 3.47 eV. Its luminescence isn't settled, since its levels aren't, so these numbers are only for information. The atoms then move, by 2.8 amu^½ Å in mass-weighted distance, and give 0.98 eV to phonons, so the emission peaks at 2.49 eV. Of that relaxation, 0.45 eV is the correction for the cell's size, mostly for the ions' polarisation beyond it. The motion and its forces are only those within the cell. By the forces that set off that motion, the phonons' mean energy is 47 meV, and so the Huang–Rhys factor is 21. That makes the band 0.51 eV wide at half its height in the cold, and 0.60 eV at 300 K. The two states' parabolas cross 1.6 eV up, which is the classical barrier to capture without light. Any error in HSE06's gap passes into these energies.", "At a charge of +1 and 0 at least one starting structure didn't settle, or rearranged the whole cell, and is left out. It didn't settle on every site, so a lower one may have been missed. No run was made at a negative charge, since the search stops where PBEsol shows no level of the defect's own for more electrons, so such a state isn't ruled out.", "These further numbers aren't settled. States at a charge of +1 and 0 aren't counted, since the whole cell rearranged. If they are counted, then by r²SCAN's own states, at +2, +1 and 0, (+2/+1) lies 1.80 eV below the conduction-band bottom, and (+1/0) lies 0.67 eV below the conduction-band bottom. A rearranged cell's energy may include the 1.34 eV that the perfect supercell gains too."]}, "run_times": {"this_property": ["Our DFT code, r²SCAN single point (18 atoms, 32 k-points): 8 s on 4 vCPUs (AMD EPYC).", "Our DFT code, HSE06 single point with band energies (18 atoms, 3×3×3 k-mesh, bands at 2 k-points): 46 s on 16 vCPUs (AMD EPYC).", "Our DFT code, r²SCAN single point with band energies (18 atoms, 75 k-points, bands at 4 k-points): 12 s on 4 vCPUs (AMD EPYC).", "Our DFT code, r²SCAN DFPT Γ-point phonons, permittivity and Born charges with their ground state (18 atoms, 32 k-points, further k-points of its own for the field's response): 28 s on 16 vCPUs (AMD EPYC).", "pydefect, finite-size charge corrections, 10 runs: 3 to 5 s each on 4 vCPUs, summing to 37 s.", "Its runs, timed or not, include those on the perfect crystal, and any on an element, but not those behind its hull of competing phases."]}}